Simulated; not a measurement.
{"formula": "Sc2Se3", "space_group": "Fddd", "property": "surface energy and band edges", "of": {"face": "(0 0 1)", "termination": "ScSe2, with Sc2Se2 at 1.89 Å beneath it as cut"}, "method": {"name": "r²SCAN on a slab, with HSE06 for the band edges that are marked so", "program": "dft", "known_error": "In our tests on ten faces, ionisation energies were on average 0.4 eV off in HSE06 and 0.8 in r²SCAN, and up to 1.1 and 1.7 too low (MgO), and seven faces' affinities 0.3 and 0.4 eV off on average, and up to 0.9 and 1.2; the surface energy is untested."}, "notes": ["The cut breaks 9.5 Sc–Se (2.73 Å) bonds per nm², for the two new faces together.", "The slab is bare and stoichiometric. A learned potential (PET-OMat) chose its cut and starting positions, from which r²SCAN relaxed it, with its middle held. A reconstruction may have been missed."], "values": {"surface_energy_J_per_m2": 0.5, "ionisation_energy_eV": 5.33, "electron_affinity_eV": 4.35, "ionisation_energy_hse06_eV": 5.56, "electron_affinity_hse06_eV": 4.1, "gap_at_face_eV": 0.98, "tensile_surface_stress_averaged_over_directions_N_per_m": 0.1, "outer_atoms_move_out_from_slab_middle_A": {"Se": 0.09, "Sc": -0.28}}, "structure": {"origin_choice": 2, "cell": {"a": 7.724, "b": 10.882, "c": 23.079}, "sites": [["Sc", "16g", 0.125, 0.125, 0.042], ["Sc", "16g", 0.125, 0.125, 0.3762], ["Se", "16e", 0.3703, 0.125, 0.125], ["Se", "32h", 0.1199, 0.3722, 0.2066]], "relaxed_in": "r²SCAN", "starting_structure": "a calculated one from the Materials Project", "slab": {"atoms": 40, "thickness_A": 23.1, "surface_cell": {"a": 6.67, "b": 6.67, "gamma": 109.3}}}, "ground_state": {"method": "r²SCAN", "program": "dft", "energy_above_hull_meV_per_atom": 0, "magnetic_order": "none"}, "notes_on_the_results": {"notes": ["The remaining notes are on the crystal's structure and ground state.", "At its size, the gap in r²SCAN is typically 20 to 40% too narrow, by our tests, and can be under half the real one."]}, "run_times": {"this_property": ["The learned potential PET-OMat, first guess at the structure, which DFT may not use (20 atoms): 8 s on 4 vCPUs (Intel Xeon).", "The learned potential PET-OMat, screening and relaxations of candidate slabs, 3 runs (at most 128 atoms): from 32 s (1 face) to 4.8 min (15 faces) on 16 vCPUs (Intel Xeon), summing to 6.5 min.", "r²SCAN relaxation in a fixed cell, 6 runs (cell with vacuum): from 30 s (20 atoms, 16 k-points, 3 steps) to 20 min (120 atoms, 6 k-points, 4 steps) on 16 vCPUs, summing to 47 min.", "r²SCAN single point, 9 runs: from 14 s (20 atoms, 25 k-points, cell with vacuum) to 4.9 min (120 atoms, 6 k-points, cell with vacuum) on 16 vCPUs (AMD EPYC), summing to 15 min.", "r²SCAN single point, 3 runs (20 atoms): from 43 s (75 k-points) to 77 s (84 k-points) on 4 vCPUs (Intel Xeon), summing to 2.9 min.", "r²SCAN single point with band energies, 3 runs (cell with vacuum): from 65 s (40 atoms, 25 k-points, bands at 20 k-points) to 27 min (120 atoms, 6 k-points, bands at 12 k-points) on 16 vCPUs, summing to 34 min.", "r²SCAN single point with band energies, 2 runs (20 atoms, bands at 1 k-point): 32 s (32 k-points) and 37 s (63 k-points) on 4 vCPUs (Intel Xeon).", "HSE06 single point, 2 runs: 85 s (20 atoms, 32 k-points) and 25 min (80 atoms, 2 k-points, cell with vacuum) on 32 vCPUs (AMD EPYC).", "HSE06 single point, 2 runs (cell with vacuum): 4.8 min (20 atoms, 9 k-points) and 17 min (40 atoms, 6 k-points) on 16 vCPUs.", "Together these used 47 vCPU-hours.", "These runs were for 3 cuts of its faces together."]}}